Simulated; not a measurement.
{"formula": "CsLi(NH2)2", "space_group": "P6_222", "property": "dielectric response", "method": {"name": "r²SCAN perturbation theory, at 0 K", "program": "dft"}, "notes": ["Harmonic stretches of bonds to H lie several per cent above the real ones.", "Any group that turns in the real crystal, and would add to the static permittivity, is held here in one orientation.", "The indices and the reflectance, at normal incidence, hold well below the gap and above the vibrations, and the polarisability is by Clausius and Mossotti's relation. A single permittivity is a mean over directions, and the single index and the reflectance follow from the mean electronic permittivity. The principal indices are listed lowest first, and the birefringence is their spread.", "Tensors have x along a and y in the plane of a and b, and a Born tensor is that of the atom at its site's listed position, with a row for each direction of the field.", "The listed frequencies are harmonic, at Γ and transverse, with each degenerate set given once. Stability away from Γ wasn't calculated.", "The static permittivity is for a cell that keeps its shape, so it leaves out any part from a piezoelectric strain.", "The remaining notes are on the crystal's structure and ground state.", "The gap in r²SCAN is typically 20 to 30% too narrow, by our tests."], "structure": {"cell": {"a": 6.319, "c": 8.3}, "sites": [["Cs", "3c", 0.5, 0, 0], ["Li", "3b", 0, 0, 0.5], ["N", "6i", 0.1439, 0.2878, 0], ["H", "12k", 0.0957, 0.4039, 0.052]], "relaxed_in": "r²SCAN", "starting_structure": "a calculated one from the Materials Project"}, "values": {"static_permittivity": 12.1, "electronic_permittivity": 2.88, "ionic_permittivity": 9.26, "refractive_index": 1.7, "principal_refractive_indices": [1.678, 1.678, 1.737], "birefringence": 0.06, "reflectance_below_the_gap": 0.067, "electronic_polarisability_Å3_per_formula_unit": 8.81, "static_permittivity_tensor": [[11.5, 0, 0], [0, 11.5, 0], [0, 0, 13.5]], "electronic_permittivity_tensor": [[2.81, 0, 0], [0, 2.81, 0], [0, 0, 3.02]], "born_charges_e": [{"site": "Cs", "mean": 1.24, "tensor": [[1.45, 0, 0], [0, 1.03, 0], [0, 0, 1.23]]}, {"site": "Li", "mean": 0.97, "tensor": [[1.07, 0, 0], [0, 0.82, 0], [0, 0, 1.02]]}, {"site": "N", "mean": -1.23, "tensor": [[-1.17, 0, -0.31], [0, -0.99, 0], [-0.44, 0, -1.54]]}, {"site": "H", "mean": 0.06, "tensor": [[0.06, 0.19, 0.17], [0.22, -0.07, -0.14], [0.2, -0.18, 0.21]]}], "infrared_active_frequencies_cm-1": [45, 80, 98, 147, 147, 186, 224, 226, 309, 366, 377, 435, 443, 552, 1546, 3404, 3482, 3487], "permittivity_that_each_adds": [0.02, 4.99, 1.89, 0.06, 0.05, 0.08, 0.03, 0.98, 0.17, 0.31, 0.11, 0.08, 0.24, 0.22, 0.01, 0.0, 0.0, 0.0], "other_optical_frequencies_cm-1": [42, 45, 67, 106, 183, 196, 252, 268, 290, 297, 315, 326, 337, 344, 399, 435, 495, 516, 544, 551, 1514, 1522, 1549, 3402, 3410, 3414, 3489, 3495], "highest_polar_longitudinal_frequency_cm-1": 3488}, "ground_state": {"method": "r²SCAN", "program": "dft", "energy_above_hull_meV_per_atom": 0, "magnetic_order": "none"}, "notes_on_the_results": {"notes": ["Of the 9.26 that the ions add to the mean permittivity, 4.99 comes from the vibration at 80 cm⁻¹ (kinetic energy 61% N and 24% Cs), 1.89 from that at 98 cm⁻¹ (65% N, 19% Cs and 11% Li) and 0.98 from that at 226 cm⁻¹ (91% H). The polar vibrations' mean frequency, weighted by what each adds and taken over inverse squares, is 96 cm⁻¹.", "The lowest optical vibration's kinetic energy is 96% Cs, and the highest one's 92% H."], "on_the_method": {"known_error": "In our tests against measurements, in r²SCAN, electronic permittivities of main-group and closed-shell compounds were typically 4% too high (65 crystals), and static ones under 20 were 4% off (85, mostly measured at room temperature), but no tested crystal was molecular or hydrogen-bonded."}}, "run_times": {"this_property": ["r²SCAN DFPT Γ-point phonons, permittivity and Born charges with their ground state (24 atoms, 100 k-points, further k-points of its own for the field's response): 41 s on 16 vCPUs (AMD EPYC)."]}}